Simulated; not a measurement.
{"material": "R-3m LiPb(10-11) on Pm-3m ZrRh₃(100)", "family": "joints between two conductors", "design": {"substrate": "ZrRh3", "film": "LiPb", "fit": 1}, "method": "One abrupt interface between two stoichiometric slabs in vacuum, at 0 K, with the film strained to the substrate. Indices are on the axes of each space group's standard setting. Each crystal was relaxed beforehand in r²SCAN+rVV10 in VASP. The learned potential PET-MAD ranked its faces and endings, and with D3 chose the arrangement, and but for magnetic metals and some other magnets set the film's thinning and inner displacements and each slab's far face, which DFT holds as they are. r²SCAN+rVV10 in our DFT code (PAW, 480 eV, dipole correction) relaxed up to 6 Å on each side of the interface, and the same atoms of each slab alone, for up to three pairs of endings. The values are those of the pair with the highest work of separation less the cost of its two cuts, which is the potential's less what the bare slabs gain in DFT.", "check_against_measurements": {"summary": "The works were compared with published values for 30 pairs. The 6 pairs of solid elements, whose values rest on estimated surface energies, were 0.27 J/m² off (root mean square), but the 24 of a metal on a carbide, nitride or boride, mostly measured as liquid drops and then raised by 28% (the median by which the solid metals' calculated surface energies exceed their liquids' measured surface tensions), were 1.3 J/m² too high on average, and their differences hardly beat predicting none (1.15 against 1.26 J/m²). The work functions of 41 faces, nearly all of elements, were 0.31 eV off, and 0.11 eV too low on average. Works between other compounds, and the distance, are unchecked. About a fifth of the library was added after this comparison: most of its magnets, ordered alloys and semimetals, every crystal of over 24 atoms, and those with Pr, Nd or a noble gas.", "properties": {"work of separation": {"bar": "missed, with an error in a change of 1.18 J/m², against a bar of 0.45 and 1.44 for predicting no change", "least_change_taken_as_resolved": "1.45 J/m²"}, "contact potential": {"bar": "missed, with an error in a change of 0.41 eV, against a bar of 0.30 and 0.82 for predicting no change", "least_change_taken_as_resolved": "0.45 eV"}}}, "warnings": ["Nothing tests how far the two crystals would react in time, or whether this interface could be grown. Other faces, endings or oxygen contents can give very different values."], "caution": "Some of these results are doubtful; see the notes after them.", "substrate": {"formula": "ZrRh3", "space_group": "Pm-3m", "lattice_lengths_A": [3.922, 3.922, 3.922], "face": "(100)", "cells_in_the_ending": 1, "outer_planes_before_relaxing": "Rh₂, ZrRh at 2.0 Å", "on_the_relaxed_bare_face": "each element's outermost atom lies at a depth of 0.0 Å for Rh and 1.9 Å for Zr", "bare_work_function_eV": 4.81}, "film": {"formula": "LiPb", "space_group": "R-3m", "lattice_lengths_A": [4.973, 4.973, 6.115], "face": "(10-11)", "cells_in_the_ending": 1, "outer_planes_before_relaxing": "Pb, Li at 1.8 Å", "on_the_relaxed_bare_face": "each element's outermost atom lies at a depth of 0.0 Å for Pb and 1.7 Å for Li", "note": "The lattice lengths are the unstrained crystal's, and the bare levels the strained film's.", "bare_work_function_eV": 4.08}, "fit": "5 cells of LiPb(10-11) on 4 of ZrRh₃(100), with [11-2-3] along [010], in 61.5 Å² and 88 atoms; the film is strained by −0.2% and −0.5% in the plane and +0.7% along its normal", "values": {"work_of_separation_J_per_m2": 2.78, "shortest_distance_across_A": 2.61, "contact_potential_eV": -0.73}, "standard_errors": {}, "definitions": {"work_of_separation_J_per_m2": "The energy to part the interface into two relaxed slabs, with the film still strained.", "shortest_distance_across_A": "The shortest distance between an atom of the substrate and one of the film.", "contact_potential_eV": "The film's work function less the substrate's, on the bare faces that join."}, "search": ["the learned potential PET-MAD, with D3's dispersion, relaxed 32 placings of 4 pairs of endings, and has a work of separation of 2.85 J/m² for this one", "ZrRh₃ ends, before relaxing and in one cell of its face, in Rh₂, ZrRh at 2.0 Å", "LiPb ends, before relaxing and in one cell of its face, in Pb, Li at 1.8 Å"], "other_endings": ["in the same DFT with LiPb ending in Li, Pb at 1.8 Å, which ranks 0.11 J/m² behind: contact potential −2.01 eV and work of separation 2.66 J/m², with a bare work function of 2.80 eV for LiPb and Li–Rh nearest across (its joined cell's furthest atom, of Li, moved 2.65 Å; less sure, for a rearranged joined cell and a slab that may have changed form)", "in the same DFT with ZrRh₃ ending in ZrRh, Rh₂ at 2.0 Å, which ranks 0.33 J/m² behind: contact potential −0.45 eV and work of separation 2.45 J/m², with a bare work function of 4.53 eV for ZrRh₃ and Pb–Rh nearest across (its joined cell's furthest atom, of Pb, moved 0.70 Å)"], "bonding": "shortest distance across 2.61 Å (Pb–Rh, the film's atom first); contacts within 1.17 times their covalent radii and 0.7 Å of both atoms' shortest: Pb–Rh 30.9 per nm² at 2.61–3.06 Å, Li–Rh 4.9 per nm² at 2.63–2.97 Å", "structure": {"cell_A": [[7.844, 0.0, 0.0], [0.0, 7.844, 0.0], [0.0, 0.0, 38.4]], "symbols": "Zr Rh Rh Rh Zr Rh Rh Rh Zr Rh Rh Rh Zr Rh Rh Rh Zr Rh Rh Rh Zr Rh Rh Rh Zr Rh Rh Rh Zr Rh Rh Rh Zr Rh Rh Rh Zr Rh Rh Rh Zr Rh Rh Rh Zr Rh Rh Rh Li Pb Li Pb Li Pb Li Pb Li Pb Li Pb Li Pb Li Pb Li Pb Li Pb Li Pb Li Pb Li Pb Li Pb Li Pb Li Pb Li Pb Li Pb Li Pb Li Pb", "substrate_atoms": 48, "positions_from_the_learned_potential_A": [[0.0, 7.84, 7.27], [1.96, 1.96, 7.2], [7.84, 1.96, 9.12], [1.96, 7.84, 9.12], [7.84, 0.0, 11.1], [1.96, 1.96, 11.08], [0.01, 1.96, 13.04], [1.95, 7.84, 13.02], [0.02, 7.81, 15.04], [1.94, 1.96, 15.0], [7.82, 1.96, 16.91], [2.0, 0.03, 16.98], [0.0, 3.92, 7.27], [1.96, 5.88, 7.2], [7.84, 5.88, 9.12], [1.96, 3.92, 9.12], [7.84, 3.92, 11.1], [1.96, 5.88, 11.08], [7.84, 5.88, 13.03], [1.94, 3.92, 13.03], [7.84, 3.96, 15.04], [1.92, 5.89, 15.01], [7.84, 5.88, 17.08], [1.98, 3.89, 16.95], [3.92, 7.84, 7.27], [5.88, 1.96, 7.2], [3.92, 1.96, 9.12], [5.88, 7.84, 9.12], [3.92, 0.0, 11.1], [5.88, 1.96, 11.08], [3.92, 1.96, 13.03], [5.9, 7.84, 13.03], [3.91, 7.83, 14.95], [5.93, 1.96, 14.96], [4.0, 1.96, 16.76], [5.86, 0.03, 16.91], [3.92, 3.92, 7.27], [5.88, 5.88, 7.2], [3.92, 5.88, 9.12], [5.88, 3.92, 9.12], [3.92, 3.92, 11.1], [5.88, 5.88, 11.08], [3.92, 5.88, 13.02], [5.9, 3.93, 13.03], [3.9, 3.93, 14.94], [5.9, 5.88, 15.01], [3.9, 5.88, 16.79], [5.84, 3.9, 16.91], [4.39, 4.51, 31.2], [2.04, 5.3, 29.71], [4.4, 4.51, 27.95], [2.04, 5.29, 26.21], [4.4, 4.5, 24.44], [2.07, 5.36, 22.82], [4.28, 4.51, 21.01], [2.24, 5.79, 18.96], [1.25, 2.94, 31.2], [6.74, 3.73, 29.71], [1.26, 2.94, 27.95], [6.75, 3.72, 26.21], [1.26, 2.93, 24.44], [6.67, 3.62, 22.67], [1.33, 2.98, 21.3], [7.65, 3.72, 18.97], [5.96, 1.37, 31.2], [3.61, 2.16, 29.71], [5.96, 1.37, 27.95], [3.61, 2.15, 26.21], [5.97, 1.37, 24.44], [3.74, 2.11, 22.68], [5.46, 1.84, 18.92], [2.6, 2.04, 18.97], [2.82, 7.65, 31.2], [0.47, 0.59, 29.71], [2.83, 7.65, 27.95], [0.47, 0.58, 26.21], [2.83, 7.64, 24.44], [0.36, 0.56, 22.68], [2.74, 7.73, 20.99], [7.83, 0.22, 19.01], [7.53, 6.08, 31.2], [5.17, 6.86, 29.71], [7.53, 6.08, 27.95], [5.18, 6.86, 26.21], [7.54, 6.07, 24.44], [5.18, 6.92, 22.64], [7.59, 5.91, 21.04], [5.48, 6.01, 18.93]], "relaxed_positions_A": [[0.0, 7.84, 7.27], [1.96, 1.96, 7.2], [7.84, 1.96, 9.12], [1.96, 7.84, 9.12], [7.84, 0.0, 11.1], [1.96, 1.96, 11.08], [0.01, 1.96, 13.03], [1.95, 7.84, 13.04], [0.0, 7.81, 14.99], [1.94, 1.96, 15.02], [7.82, 1.97, 16.88], [1.99, 0.05, 17.0], [0.0, 3.92, 7.27], [1.96, 5.88, 7.2], [7.84, 5.88, 9.12], [1.96, 3.92, 9.12], [7.84, 3.92, 11.1], [1.96, 5.88, 11.08], [7.83, 5.89, 13.04], [1.94, 3.93, 13.05], [7.84, 3.96, 14.99], [1.92, 5.89, 15.03], [7.84, 5.88, 17.03], [1.99, 3.89, 16.96], [3.92, 7.84, 7.27], [5.88, 1.96, 7.2], [3.92, 1.96, 9.12], [5.88, 7.84, 9.12], [3.92, 0.0, 11.1], [5.88, 1.96, 11.08], [3.92, 1.96, 13.04], [5.89, 7.84, 13.05], [3.9, 7.85, 14.95], [5.92, 1.97, 14.97], [4.03, 1.97, 16.8], [5.82, 0.03, 16.92], [3.92, 3.92, 7.27], [5.88, 5.88, 7.2], [3.92, 5.88, 9.12], [5.88, 3.92, 9.12], [3.92, 3.92, 11.1], [5.88, 5.88, 11.08], [3.91, 5.89, 13.05], [5.89, 3.93, 13.04], [3.89, 3.92, 14.94], [5.9, 5.88, 15.03], [3.91, 5.89, 16.81], [5.81, 3.91, 16.93], [4.4, 4.48, 31.04], [2.05, 5.26, 29.55], [4.41, 4.48, 27.8], [2.05, 5.26, 26.05], [4.41, 4.47, 24.28], [2.1, 5.3, 22.78], [4.27, 4.44, 20.99], [2.25, 5.79, 18.94], [1.27, 2.91, 31.04], [6.76, 3.69, 29.55], [1.27, 2.91, 27.8], [6.76, 3.69, 26.05], [1.28, 2.9, 24.28], [6.69, 3.59, 22.6], [1.33, 2.97, 21.29], [7.62, 3.73, 18.93], [5.97, 1.34, 31.04], [3.62, 2.12, 29.55], [5.98, 1.34, 27.8], [3.62, 2.12, 26.05], [5.98, 1.33, 24.28], [3.75, 2.06, 22.59], [5.44, 1.82, 19.01], [2.61, 2.05, 18.98], [2.84, 7.61, 31.04], [0.48, 0.56, 29.55], [2.84, 7.61, 27.8], [0.49, 0.55, 26.05], [2.85, 7.61, 24.28], [0.37, 0.57, 22.63], [2.71, 7.7, 21.01], [7.82, 0.21, 18.95], [7.54, 6.05, 31.04], [5.19, 6.83, 29.55], [7.55, 6.05, 27.8], [5.19, 6.82, 26.05], [7.55, 6.04, 24.28], [5.21, 6.89, 22.55], [7.65, 5.91, 21.07], [5.46, 6.03, 18.96]], "largest_force_eV_per_A": 0.044}, "notes_on_the_results": {"warnings": ["The joined cell has rearranged, moving an atom of Li in LiPb by 1.9 Å, and another search could end elsewhere.", "The crystals have begun to react or mix, and the values include that. These atoms have lost at least half of their shortest bonds to their own crystal, and are bonded to the other: 1 Li of LiPb (from Pb to Rh)."]}, "run_times": ["structure search with the learned potential PET-MAD and D3 (88 atoms): 235 s on 16 vCPUs (AMD EPYC).", "r²SCAN+rVV10 relaxation of a slab in our DFT code, 7 runs (40 to 88 atoms): 30 to 265 s each on 16 vCPUs (AMD EPYC, Intel Xeon).", "r²SCAN+rVV10 single point of a slab in our DFT code, 7 runs (40 to 88 atoms): 18 to 340 s each on 16 vCPUs (AMD EPYC, Intel Xeon)."]}